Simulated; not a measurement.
{"formula": "Ba3Ga3TaSi2O14", "space_group": "P321", "property": "surface energy and band edges", "of": {"face": "(1 0 -1 1)", "terminations": ["O, with Ga at 0.13 Å beneath it as cut", "BaO, with O at 0.39 Å beneath it as cut"]}, "method": {"name": "r²SCAN on a slab", "program": "dft"}, "notes": ["The cut parts a slightly buckled plane of atoms, and a face that ends in the whole plane can have very different values.", "The cut breaks 10.4 Ba–O (2.74 to 3.02 Å), 3.9 Ga–O (1.82 Å) and 1.3 Si–O (1.65 Å) bonds per nm², for the two new faces together.", "The slab's two sides differ, so its energy and stress are their means, and any pair of numbers is in the order of the terminations.", "The slab is bare and stoichiometric. A learned potential (PET-OMat) chose its cut.", "The values leave out spin–orbit coupling.", "The remaining notes are on the crystal's structure and ground state.", "In a wide-gap oxide of Ti, V, Nb, Ta, Mo or W, the gap in r²SCAN is typically 0 to 15% below the measured edge of absorption, by our tests."], "caution": "Some of these results are doubtful; see the notes after them.", "structure": {"cell": {"a": 8.538, "c": 5.195}, "sites": [["Ba", "3e", 0.4311, 0, 0], ["Ga", "3f", 0.7441, 0, 0.5], ["Ta", "1a", 0, 0, 0], ["Si", "2d", "1/3", "2/3", 0.4808], ["O", "2d", "1/3", "2/3", 0.7878], ["O", "6g", 0.1074, 0.2171, 0.7741], ["O", "6g", 0.176, 0.7014, 0.3553]], "relaxed_in": "r²SCAN", "starting_structure": "a measured one from the Crystallography Open Database", "slab": {"atoms": 115, "thickness_A": 21.3, "surface_cell": {"a": 8.54, "b": 9.99, "gamma": 64.7}}}, "values": {"mean_surface_energy_J_per_m2": null, "ionisation_energy_eV": null, "electron_affinity_eV": null}, "ground_state": {"method": "r²SCAN", "program": "dft", "energy_above_hull_meV_per_atom": 0, "magnetic_order": "none"}, "notes_on_the_results": {"notes": ["As cut, the slab has an electric field inside, from a polar cut or from charge that passes between its sides, and it wasn't relaxed. Another termination of this face needn't have one. Such a field tilts a slab's levels, and makes its energy depend on its thickness. So its figures are unreliable, and none is given as a value."], "on_the_method": {"known_error": "None applies, since it gives no value."}}, "run_times": {"this_property": ["The learned potential PET-OMat, first guess at the structure, which DFT may not use (23 atoms): 14 s on 4 vCPUs (AMD EPYC).", "The learned potential PET-OMat, screening and relaxations of candidate slabs, 4 runs (at most 128 atoms): from 1.9 min (1 face) to 11 min (12 faces) on 16 vCPUs, summing to 18 min.", "r²SCAN relaxation in a fixed cell, 5 runs (cell with vacuum): from 29 s (46 atoms, 8 k-points, 7 steps) to 5.5 min (115 atoms, 21 k-points, 8 steps) on 16 vCPUs (AMD EPYC), summing to 9.6 min.", "r²SCAN single point, 16 runs: from 19 s (46 atoms, 12 k-points, cell with vacuum) to 9.5 min (138 atoms, 36 k-points, cell with vacuum) on 16 vCPUs (AMD EPYC), summing to 52 min.", "r²SCAN single point, 4 runs (23 atoms): from 18 s (48 k-points) to 55 s (72 k-points) on 4 vCPUs (AMD EPYC), summing to 2.4 min.", "r²SCAN single point with band energies (69 atoms, 12 k-points, bands at 22 k-points, cell with vacuum): 2.2 min on 16 vCPUs (Intel Xeon).", "r²SCAN single point with band energies, 2 runs (23 atoms, bands at 1 k-point): 13 s (18 k-points) and 13 s (36 k-points) on 4 vCPUs (AMD EPYC).", "HSE06 single point with band energies (23 atoms, 18 k-points, bands at 3 k-points): 36 s on 16 vCPUs (AMD EPYC).", "HSE06 single point (69 atoms, 8 k-points, cell with vacuum): 5.1 min on 16 vCPUs (AMD EPYC).", "Together these used 24 vCPU-hours.", "These runs were for 5 cuts of its faces together."]}}